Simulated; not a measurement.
{"material": "amorphous Sn₇₄In₁₉Si₇ oxide", "nominal_atomic_percent": {"In": 6.54, "O": 65.58, "Si": 2.41, "Sn": 25.47}, "how_its_cells_were_made": "The learned potential PET-MAD-S 1.6 cooled 6 melts of about 99 atoms (starting temperature 3100 to 3700 K) at 69 to 82 K/ps, with its pressure corrected to DFT's, to 45% of their starting temperature, and then to 300 K in a few ps. VASP, in r²SCAN+rVV10 without spin, then relaxed each glass's atoms and volume at 0 K. Springs kept the hot anions from pairing. So fast a quench leaves more disorder than a real glass has, and the composition may really crystallise or unmix.", "cell": "Number 3 of 6. One cell's values scatter about the glass's.", "atoms_in_the_cell": {"In": 8, "O": 68, "Si": 2, "Sn": 26}, "structure": {"method": "A learned potential's quench, last relaxed in r²SCAN+rVV10 by our DFT code.", "cubic_cell_side_angstrom": 11.067, "positions_angstrom": {"In": [[6.19, 8.61, 5.3], [7.83, 9.05, 2.0], [7.32, 5.5, 3.51], [3.41, 1.6, 4.97], [3.5, 4.16, 7.81], [10.93, 9.66, 1.18], [0.02, 10.19, 8.01], [8.97, 1.04, 10.41]], "O": [[5.44, 10.0, 3.86], [11.02, 3.65, 10.94], [10.79, 0.62, 9.49], [0.12, 8.55, 2.98], [6.8, 3.92, 7.4], [6.1, 10.28, 1.21], [7.3, 7.01, 2.04], [0.48, 6.15, 9.26], [4.89, 5.03, 1.7], [2.46, 6.0, 2.19], [9.33, 8.35, 0.62], [9.28, 1.95, 1.13], [0.77, 9.74, 6.08], [3.74, 0.01, 6.36], [2.67, 3.51, 4.11], [4.79, 5.68, 7.87], [2.5, 3.07, 0.22], [10.71, 3.38, 5.9], [9.62, 5.74, 7.22], [4.45, 2.68, 6.58], [6.01, 9.13, 9.14], [2.56, 9.25, 4.4], [6.38, 4.23, 10.59], [4.13, 10.96, 9.89], [5.79, 6.94, 10.71], [2.15, 7.46, 6.97], [7.96, 4.29, 5.15], [3.53, 7.94, 9.89], [0.86, 6.58, 4.81], [5.38, 1.76, 4.3], [4.65, 7.5, 2.64], [8.75, 6.08, 10.09], [7.96, 9.27, 4.09], [8.45, 2.28, 8.76], [4.53, 2.9, 9.34], [3.06, 8.93, 1.09], [1.11, 10.91, 2.27], [7.44, 9.77, 6.6], [10.78, 2.99, 8.34], [0.94, 2.61, 2.22], [4.58, 2.05, 1.4], [6.84, 1.54, 10.8], [1.86, 4.93, 6.57], [2.26, 1.73, 8.07], [3.6, 0.32, 2.82], [4.67, 8.49, 6.8], [7.09, 7.14, 7.95], [8.28, 4.62, 1.74], [6.02, 0.91, 8.34], [9.81, 8.56, 8.53], [3.52, 6.29, 4.99], [1.38, 1.19, 4.74], [1.86, 0.53, 10.92], [0.24, 6.33, 0.82], [8.07, 10.33, 9.84], [9.94, 0.11, 3.94], [10.88, 4.82, 3.14], [7.11, 6.78, 5.2], [9.74, 2.47, 3.38], [9.17, 10.74, 1.58], [3.38, 5.46, 10.7], [0.67, 8.92, 10.49], [7.81, 1.68, 5.89], [7.63, 0.93, 3.19], [5.56, 4.49, 4.23], [9.75, 0.25, 6.77], [1.8, 4.07, 9.03], [2.1, 9.98, 8.34]], "Si": [[9.18, 1.04, 2.6], [2.12, 6.38, 5.78]], "Sn": [[4.06, 0.99, 8.1], [2.39, 1.42, 1.57], [5.04, 7.43, 8.62], [6.31, 3.07, 5.52], [7.35, 5.85, 0.35], [8.38, 10.89, 5.21], [7.74, 5.65, 6.74], [2.56, 9.67, 10.27], [1.12, 2.14, 9.66], [0.57, 3.01, 4.17], [5.7, 0.74, 2.6], [10.27, 7.37, 10.22], [0.66, 6.63, 2.85], [4.09, 7.01, 0.75], [6.58, 2.79, 9.12], [3.82, 5.09, 3.46], [0.75, 10.32, 4.17], [9.48, 2.21, 7.02], [6.11, 10.82, 10.25], [7.87, 8.97, 8.36], [10.08, 3.69, 1.67], [4.48, 3.7, 0.2], [3.84, 9.3, 2.91], [2.79, 9.27, 6.51], [1.42, 5.05, 10.79], [0.19, 4.8, 7.7]]}}, "density": {"method": "The volume that VASP's r²SCAN+rVV10 gave after the learned potential's quench.", "known_error": "It was 4% from the measured density (root mean square) in 45 oxide glasses and dense films.", "g_per_cm3": 6.31}, "thermal_conductivity": {"method": "Calculated by the harmonic theory of Allen and Feldman, in r²SCAN+rVV10 without spin, by our plane-wave PAW DFT code. That relaxed the cell's atoms again at its volume, to 0.003 eV/Å, and found its force constants by perturbation theory, at 500 eV and Γ. They were interpolated to 4×4×4 wavevectors, with the long-ranged forces of the Born charges. A mode's diffusivity sums its couplings to the others by the heat flux, and we gave that sum's delta function a Gaussian's standard deviation of 1 meV, which is four spacings of the lower half of the modes. The modes have Bose–Einstein statistics, and the structure is frozen at every temperature. Anharmonicity, the long free paths of sound waves, any electrons' heat and a film's interfaces are left out.", "known_error": "It usually reads low, and it failed its check on films. For about 55 bulk oxide glasses at room temperature, it gave a median 0.8 of the measured value, and 0.65 to 1.1 for eight in ten. About a quarter of those were measured as diffusivities, which we multiplied by our own heat capacities. For 19 oxide and nitride films the median was 0.8 too, but that range was 0.5 to 1.6, and it predicted the changes between one laboratory's films no better than assuming none. In–Zn and In–Ga–Zn oxides read 0.45 to 0.75, and no oxide of Hf or Zr could be checked. Other temperatures are nearly unchecked, and the cold values can be much lower still, as Si₃N₄'s was at 100 K.", "at_300_k_w_per_m_k": 0.768, "along_x_y_and_z_at_300_k_w_per_m_k": [0.774, 0.777, 0.753], "by_temperature_w_per_m_k": {"100 K": 0.427, "150 K": 0.562, "200 K": 0.655, "250 K": 0.721, "300 K": 0.768, "400 K": 0.826, "500 K": 0.858, "600 K": 0.877}}, "dielectric_response": {"method": "Perturbation theory in r²SCAN+rVV10 by our DFT code, on a shifted 2×2×2 mesh, with the ions' part from the harmonic modes at Γ. One soft mode can dominate that part in a cell.", "known_error": "These weren't themselves checked against measurements. In 356 oxide cells both constants were a median 2% above those of a method in VASP, whose static constant erred by about 25% against measured oxides. That one was 1.6 to 1.8 times too high for five of nine films with much La or Zr, and only 0.4 to 0.6 of the four highest measured constants, those of Nb₂O₅, SrTa₂O₆, LaLuO₃ and a bismuth borate.", "electronic_dielectric_constant": 4.19, "static_dielectric_constant": 13.5, "mean_born_charges_e": {"In": 3.32, "O": -2.05, "Si": 3.43, "Sn": 4.09}}, "run_times": ["r²SCAN+rVV10 relaxation, perturbation theory with a field and Allen–Feldman sums in our DFT code (104 atoms): 731 s on 16 vCPUs (AMD EPYC)."]}